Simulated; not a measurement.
{"material": "amorphous Ge₀.₆Zr₀.₄O₂ on monolayer WS₂", "family": "amorphous insulators on monolayer channels", "design": {"channel": "WS2", "host": "Ge", "guest": "Zr", "share": 0.4, "nitrogen": 0}, "what": "one periodic stack of amorphous Ge₀.₆Zr₀.₄O₂ and monolayer WS₂, with two interfaces", "formula": "W12Zr16Ge24H8O84S24", "method": "A stack is periodic, with one perfect trigonal prismatic sheet of 12 formula units between the two faces of a film of the insulator. The film was melted and quenched alone by the learned potential PET-MAD, with every mass set to 25 u, and four hydrogens on each face, which extra anions balance (two H₂O in an oxide). Restraints kept it within 21 Å, the anions apart, and each hydrogen on an anion near its face. That potential, with D3's dispersion, laid the sheet on the film and set the stack's height. Then r²SCAN+rVV10 relaxed its atoms for up to about eight steps at Γ, and r²SCAN at one other k-point lined up the sheet and the film's middle by the potentials at their atoms. The insulator's edges are medians over 6 cells of the glass alone, which PET-MAD quenched and r²SCAN relaxed. They are from PBE0 with 1/ε∞ of exact exchange, in one snapshot of PET-MAD's zero-point and 300 K vibrations. The sheet is cut from the 2H crystal, as r²SCAN+rVV10 relaxes that. Its edges are the free sheet's in HSE06, each moved as spin–orbit coupling moves r²SCAN's. The code is our DFT code, but for the crystal, the spin–orbit shifts and the glass's ε∞, which are VASP's.", "check_against_measurements": {"summary": "This method failed its check, against 20 barriers for holes by photoemission on MoS₂ and WS₂ of one or more layers. A change of insulator was 1.31 eV off (root mean square), where 0.5 was allowed and predicting no change gives 1.28. The values were 1.0 eV off, and the worst, one each of TiO₂ and ZnO, 2.5 eV. Three changes of channel on silica were 0.95 eV off, against 0.57. Six conduction edges by internal photoemission were from 0.4 eV too low to 1.4 eV too high. These figures are from before hydrogen was tethered to the anions in the melt. The channel's gap, which the barrier for electrons subtracts, is unchecked, as are the density, the permittivity and the bonds.", "properties": {}}, "caveats": ["The barriers rest on the dipoles of the film's faces, which the potential and the assumed amount of hydrogen set, and the standard errors leave that out. The potential feels no long-range field, and nothing keeps a film unpolarised. So a stack's barriers are for the film's middle, between faces whose own can differ by 2 eV. An insulator that is grown on a sheet may meet it quite differently, and its screening of the sheet's gap isn't included.", "A stack has a gap if r²SCAN gives it over 0.3 eV at its one k-point. The others are averaged in, and the mean is unsound if they are the majority.", "By our own rule, a cell is partly crystallised if its cations' strongest Bragg peak is over half a perfect crystal's. Glassy ones have 0.15 to 0.4 of it, and some lie between.", "The hybrid's gaps of these glasses can miss those of real films by about 2 eV either way. Silica's is 9.9 eV against a measured 8.9 (Afanas'ev and Stesmans, 2000).", "The quick quench leaves defects in some films, such as molecules of water, or silicon with under four anions."], "this_stack": {"electron_barrier_ev": 1.364, "hole_barrier_ev": 2.878, "r2scan_gap_at_one_k_point_ev": 2.42}, "mean_of_all_stacks": {"electron_barrier_ev": 1.035, "hole_barrier_ev": 3.21, "percent_with_a_gap": 93.75}, "partly_crystallised": false, "strongest_bragg_peak_of_the_cations": 0.207, "closest_pair_across_without_hydrogen": {"atoms": "S–O", "angstrom": 3.06}, "hydrogens_on_no_anion": 0, "oxygens_with_two_or_more_hydrogens": 0, "quench_ps": 14.1, "structure_from_learned_potential": {"lattice_angstrom": [[10.97, 0.0, 0.0], [-5.485, 9.5, 0.0], [0.0, 0.0, 25.552]], "sites_fractional": [["W", 0.1585, 0.6499, 0.0611], ["S", 0.8257, 0.3172, 0.9996], ["S", 0.8259, 0.3177, 0.1225], ["W", 0.3261, 0.9841, 0.0614], ["S", 0.9925, 0.6506, 0.9998], ["S", 0.9926, 0.6505, 0.1224], ["W", 0.1592, 0.1505, 0.0609], ["S", 0.8265, 0.8186, 0.0006], ["S", 0.8257, 0.8166, 0.1222], ["W", 0.3253, 0.483, 0.0607], ["S", 0.9919, 0.1502, 0.9998], ["S", 0.9933, 0.1512, 0.1226], ["W", 0.4924, 0.8163, 0.0611], ["S", 0.1577, 0.4829, 0.9998], ["S", 0.1586, 0.483, 0.1217], ["W", 0.4924, 0.316, 0.0613], ["S", 0.1596, 0.9836, 0.9999], ["S", 0.1591, 0.9844, 0.1223], ["W", 0.6596, 0.6501, 0.0608], ["S", 0.3269, 0.3172, 0.9995], ["S", 0.3259, 0.3173, 0.122], ["W", 0.8264, 0.9846, 0.0616], ["S", 0.4926, 0.6505, 1.0], ["S", 0.4934, 0.6491, 0.1213], ["W", 0.6593, 0.1502, 0.0614], ["S", 0.326, 0.8168, 0.0001], ["S", 0.3254, 0.817, 0.1219], ["W", 0.8261, 0.484, 0.0611], ["S", 0.4928, 0.1492, 0.0006], ["S", 0.4934, 0.1508, 0.1228], ["W", 0.9931, 0.8175, 0.0613], ["S", 0.6586, 0.4826, 0.0005], ["S", 0.6593, 0.484, 0.1222], ["W", 0.9918, 0.3162, 0.0613], ["S", 0.6592, 0.9836, 0.0004], ["S", 0.6586, 0.9828, 0.1222], ["O", 0.2274, 0.8491, 0.6221], ["O", 0.3948, 0.2285, 0.6541], ["O", 0.0661, 0.2211, 0.876], ["O", 0.5625, 0.7991, 0.5746], ["O", 0.3162, 0.7183, 0.4105], ["O", 0.2998, 0.9576, 0.4569], ["Zr", 0.0662, 0.4877, 0.3098], ["Zr", 0.5599, 0.4077, 0.6208], ["Ge", 0.6602, 0.5726, 0.3869], ["Ge", 0.0616, 0.8375, 0.6335], ["Zr", 0.5376, 0.1102, 0.2983], ["O", 0.0355, 0.3532, 0.798], ["O", 0.3295, 0.4269, 0.8056], ["Ge", 0.8046, 0.34, 0.5737], ["O", 0.7782, 0.6819, 0.337], ["O", 0.6487, 0.9634, 0.7623], ["Zr", 0.2319, 0.8831, 0.5257], ["O", 0.0284, 0.8289, 0.5654], ["O", 0.2018, 0.5258, 0.879], ["O", 0.5671, 0.0643, 0.6748], ["O", 0.8798, 0.9239, 0.6039], ["Zr", 0.2544, 0.2003, 0.2739], ["O", 0.2518, 0.241, 0.3491], ["Ge", 0.9566, 0.3954, 0.7479], ["Ge", 0.3647, 0.0765, 0.7903], ["Zr", 0.674, 0.3056, 0.8365], ["O", 0.5851, 0.3925, 0.3749], ["Zr", 0.0053, 0.7837, 0.2963], ["Ge", 0.6662, 0.6379, 0.852], ["O", 0.5271, 0.617, 0.3731], ["O", 0.6709, 0.0881, 0.2421], ["O", 0.4891, 0.0449, 0.8255], ["O", 0.0495, 0.7045, 0.4819], ["Zr", 0.9974, 0.3545, 0.8757], ["O", 0.3873, 0.7319, 0.6871], ["O", 0.4264, 0.0275, 0.5524], ["Ge", 0.1506, 0.2855, 0.3878], ["O", 0.2395, 0.456, 0.4192], ["O", 0.0113, 0.3933, 0.4868], ["Ge", 0.3123, 0.2514, 0.5169], ["O", 0.6395, 0.4942, 0.8126], ["O", 0.4253, 0.1845, 0.2632], ["O", 0.2752, 0.5543, 0.3141], ["O", 0.9535, 0.1294, 0.5395], ["O", 0.7352, 0.5993, 0.4475], ["O", 0.4447, 0.4934, 0.6695], ["O", 0.8437, 0.1134, 0.679], ["O", 0.3623, 0.2659, 0.4507], ["Ge", 0.9805, 0.9841, 0.5428], ["O", 0.7879, 0.6447, 0.8983], ["O", 0.8819, 0.4699, 0.8539], ["O", 0.0234, 0.5352, 0.3825], ["O", 0.671, 0.7908, 0.6695], ["O", 0.0215, 0.2863, 0.3484], ["O", 0.5613, 0.2929, 0.8964], ["Ge", 0.5693, 0.094, 0.5096], ["O", 0.0663, 0.1793, 0.4417], ["O", 0.9459, 0.5473, 0.7494], ["Ge", 0.99, 0.2605, 0.6475], ["O", 0.9642, 0.0561, 0.7707], ["O", 0.9596, 0.3481, 0.5976], ["O", 0.4844, 0.6567, 0.4755], ["Ge", 0.4943, 0.2492, 0.4183], ["O", 0.8687, 0.8167, 0.2514], ["O", 0.8779, 0.7545, 0.7425], ["O", 0.0322, 0.1158, 0.2616], ["Ge", 0.8469, 0.6022, 0.7119], ["O", 0.0539, 0.3931, 0.6955], ["O", 0.3099, 0.9515, 0.7404], ["Zr", 0.8543, 0.1554, 0.2954], ["O", 0.1633, 0.9639, 0.2573], ["O", 0.2354, 0.0898, 0.8237], ["Zr", 0.4797, 0.4232, 0.7503], ["O", 0.7451, 0.807, 0.8259], ["Zr", 0.3065, 0.8982, 0.3825], ["O", 0.6322, 0.9438, 0.8807], ["Ge", 0.4751, 0.7836, 0.5143], ["O", 0.8716, 0.8561, 0.499], ["O", 0.5637, 0.9449, 0.4805], ["O", 0.7237, 0.1736, 0.5458], ["O", 0.5059, 0.6019, 0.8816], ["O", 0.1193, 0.8521, 0.3608], ["O", 0.4059, 0.9125, 0.3139], ["O", 0.4644, 0.331, 0.5537], ["O", 0.4014, 0.7414, 0.8159], ["O", 0.9394, 0.6675, 0.6528], ["O", 0.5649, 0.6682, 0.2618], ["O", 0.3272, 0.6422, 0.2126], ["Ge", 0.499, 0.6642, 0.6921], ["O", 0.8345, 0.483, 0.5366], ["Ge", 0.2215, 0.1709, 0.6718], ["Ge", 0.7257, 0.7816, 0.2915], ["O", 0.5014, 0.2504, 0.7764], ["O", 0.5516, 0.6444, 0.7548], ["Zr", 0.3752, 0.9025, 0.6765], ["O", 0.4375, 0.1141, 0.3723], ["O", 0.108, 0.9846, 0.6734], ["O", 0.7553, 0.9401, 0.3149], ["O", 0.5979, 0.2261, 0.4643], ["O", 0.1243, 0.2253, 0.6333], ["O", 0.6936, 0.6248, 0.5824], ["O", 0.0342, 0.6354, 0.2747], ["O", 0.7233, 0.1973, 0.3334], ["O", 0.6997, 0.3455, 0.6242], ["Zr", 0.853, 0.6617, 0.5104], ["Ge", 0.401, 0.6162, 0.4141], ["Ge", 0.7054, 0.7859, 0.6], ["O", 0.667, 0.4867, 0.7022], ["O", 0.7821, 0.2195, 0.8667], ["Zr", 0.1106, 0.5761, 0.4499], ["Zr", 0.7984, 0.8741, 0.7545], ["O", 0.3283, 0.3915, 0.244], ["O", 0.7701, 0.2654, 0.7519], ["Ge", 0.706, 0.1078, 0.7156], ["Ge", 0.0592, 0.2688, 0.4988], ["Ge", 0.3805, 0.5641, 0.2613], ["O", 0.1797, 0.0713, 0.5346], ["Zr", 0.1351, 0.2005, 0.8062], ["O", 0.2575, 0.2485, 0.7345], ["O", 0.9558, 0.3417, 0.2588], ["Ge", 0.5389, 0.9127, 0.8234], ["O", 0.2948, 0.7304, 0.5208], ["Ge", 0.3562, 0.5737, 0.8453], ["O", 0.231, 0.352, 0.5251], ["H", 0.4051, 0.7324, 0.2032], ["H", 0.6496, 0.0282, 0.212], ["H", 0.2475, 0.9577, 0.253], ["H", 0.9833, 0.0174, 0.2504], ["H", 0.906, 0.5674, 0.853], ["H", 0.4923, 0.3208, 0.9024], ["H", 0.6968, 0.0475, 0.8818], ["H", 0.8266, 0.7315, 0.918]]}, "structure_after_r2scan": {"lattice_angstrom": [[10.97, 0.0, 0.0], [-5.485, 9.5, 0.0], [0.0, 0.0, 25.552]], "sites_fractional": [["W", 0.0885, 0.6013, 0.0676], ["S", 0.7551, 0.2684, 0.0062], ["S", 0.7552, 0.2689, 0.1293], ["W", 0.2552, 0.9351, 0.0676], ["S", 0.9224, 0.6015, 0.0064], ["S", 0.9222, 0.6016, 0.1292], ["W", 0.0882, 0.1013, 0.0677], ["S", 0.7555, 0.7697, 0.0065], ["S", 0.7547, 0.7675, 0.129], ["W", 0.255, 0.4344, 0.0672], ["S", 0.9214, 0.1013, 0.0064], ["S", 0.9217, 0.1015, 0.1295], ["W", 0.4215, 0.7675, 0.0674], ["S", 0.0864, 0.4333, 0.0057], ["S", 0.0888, 0.4346, 0.1288], ["W", 0.4222, 0.2683, 0.0678], ["S", 0.0885, 0.935, 0.0061], ["S", 0.0884, 0.9348, 0.1292], ["W", 0.5885, 0.6014, 0.0672], ["S", 0.2554, 0.2674, 0.0061], ["S", 0.2551, 0.268, 0.1292], ["W", 0.7554, 0.9352, 0.0679], ["S", 0.4215, 0.6014, 0.0057], ["S", 0.4224, 0.6005, 0.1282], ["W", 0.5886, 0.1019, 0.0678], ["S", 0.2553, 0.7684, 0.0061], ["S", 0.255, 0.7684, 0.1288], ["W", 0.7553, 0.4351, 0.0677], ["S", 0.4221, 0.1015, 0.0063], ["S", 0.4217, 0.1014, 0.1293], ["W", 0.9221, 0.7683, 0.0678], ["S", 0.5885, 0.4347, 0.0061], ["S", 0.5889, 0.4357, 0.1292], ["W", 0.9212, 0.2678, 0.068], ["S", 0.5887, 0.9352, 0.0065], ["S", 0.5878, 0.9341, 0.129], ["O", 0.2307, 0.8496, 0.6183], ["O", 0.4141, 0.2388, 0.6497], ["O", 0.0915, 0.2341, 0.8714], ["O", 0.5871, 0.8045, 0.5657], ["O", 0.3224, 0.7318, 0.4107], ["O", 0.3305, 0.9777, 0.4648], ["Zr", 0.104, 0.5191, 0.3011], ["Zr", 0.5777, 0.4246, 0.6183], ["Ge", 0.6795, 0.5855, 0.3854], ["Ge", 0.0719, 0.8493, 0.6307], ["Zr", 0.5575, 0.123, 0.303], ["O", 0.0626, 0.3715, 0.7934], ["O", 0.3533, 0.4444, 0.8032], ["Ge", 0.8213, 0.3505, 0.5702], ["O", 0.7991, 0.696, 0.3352], ["O", 0.6711, 0.9734, 0.7571], ["Zr", 0.2443, 0.8711, 0.528], ["O", 0.0443, 0.8341, 0.5614], ["O", 0.2209, 0.5376, 0.8782], ["O", 0.6139, 0.0968, 0.6664], ["O", 0.904, 0.9341, 0.5997], ["Zr", 0.2815, 0.2196, 0.2748], ["O", 0.2745, 0.2535, 0.35], ["Ge", 0.9799, 0.4109, 0.7439], ["Ge", 0.3911, 0.0921, 0.7766], ["Zr", 0.6945, 0.3152, 0.8329], ["O", 0.6072, 0.4033, 0.3781], ["Zr", 0.0287, 0.8042, 0.2993], ["Ge", 0.6818, 0.6469, 0.8534], ["O", 0.55, 0.6267, 0.3664], ["O", 0.6854, 0.0949, 0.2462], ["O", 0.5082, 0.0559, 0.8144], ["O", 0.0733, 0.714, 0.4789], ["Zr", 0.0186, 0.3643, 0.8707], ["O", 0.4279, 0.7715, 0.6756], ["O", 0.4453, 0.0137, 0.5643], ["Ge", 0.1703, 0.299, 0.3866], ["O", 0.2522, 0.4662, 0.4197], ["O", 0.0101, 0.3931, 0.4793], ["Ge", 0.3215, 0.2666, 0.5162], ["O", 0.6549, 0.5087, 0.8113], ["O", 0.4525, 0.203, 0.2669], ["O", 0.3254, 0.5858, 0.3286], ["O", 0.9613, 0.135, 0.5353], ["O", 0.7562, 0.6147, 0.4456], ["O", 0.4662, 0.5126, 0.667], ["O", 0.8792, 0.1316, 0.6779], ["O", 0.3731, 0.2793, 0.4501], ["Ge", 0.9996, 0.9971, 0.538], ["O", 0.7945, 0.6404, 0.9008], ["O", 0.8991, 0.4799, 0.8538], ["O", 0.0444, 0.5493, 0.3732], ["O", 0.6968, 0.8037, 0.6638], ["O", 0.0577, 0.3132, 0.3422], ["O", 0.58, 0.2874, 0.8929], ["Ge", 0.5758, 0.0944, 0.5139], ["O", 0.0755, 0.1869, 0.4377], ["O", 0.9631, 0.5594, 0.7469], ["Ge", 0.0154, 0.2793, 0.6435], ["O", 0.9816, 0.0669, 0.7697], ["O", 0.9782, 0.3597, 0.5928], ["O", 0.5009, 0.6718, 0.4608], ["Ge", 0.5115, 0.264, 0.4229], ["O", 0.8969, 0.8407, 0.2522], ["O", 0.9003, 0.7678, 0.7406], ["O", 0.0633, 0.1432, 0.2588], ["Ge", 0.8645, 0.6145, 0.7097], ["O", 0.0767, 0.4156, 0.6901], ["O", 0.3525, 0.986, 0.7214], ["Zr", 0.8784, 0.1791, 0.2963], ["O", 0.19, 0.9855, 0.2626], ["O", 0.2573, 0.0945, 0.8119], ["Zr", 0.5006, 0.4436, 0.7487], ["O", 0.7695, 0.816, 0.8271], ["Zr", 0.3206, 0.9156, 0.3881], ["O", 0.6453, 0.9542, 0.8746], ["Ge", 0.4936, 0.7858, 0.506], ["O", 0.8926, 0.8675, 0.4944], ["O", 0.5749, 0.9565, 0.4784], ["O", 0.735, 0.1783, 0.5475], ["O", 0.5234, 0.6203, 0.8815], ["O", 0.1325, 0.867, 0.3664], ["O", 0.4151, 0.9259, 0.318], ["O", 0.4745, 0.3511, 0.5524], ["O", 0.4159, 0.7501, 0.8111], ["O", 0.9488, 0.6793, 0.6493], ["O", 0.5926, 0.718, 0.2589], ["O", 0.2983, 0.6241, 0.2323], ["Ge", 0.5231, 0.6872, 0.6871], ["O", 0.8555, 0.4921, 0.5315], ["Ge", 0.2419, 0.1851, 0.6676], ["Ge", 0.7553, 0.8081, 0.2924], ["O", 0.5257, 0.2709, 0.7708], ["O", 0.577, 0.6699, 0.7503], ["Zr", 0.4192, 0.9415, 0.655], ["O", 0.4607, 0.129, 0.3772], ["O", 0.1228, 0.9999, 0.669], ["O", 0.7918, 0.9662, 0.3187], ["O", 0.6006, 0.2367, 0.4742], ["O", 0.1507, 0.2461, 0.6288], ["O", 0.7169, 0.6363, 0.5775], ["O", 0.0702, 0.6687, 0.2717], ["O", 0.7468, 0.2123, 0.3364], ["O", 0.7203, 0.3674, 0.6197], ["Zr", 0.8728, 0.6728, 0.5084], ["Ge", 0.4052, 0.6257, 0.3987], ["Ge", 0.7287, 0.7977, 0.595], ["O", 0.6848, 0.5013, 0.7002], ["O", 0.8049, 0.2275, 0.8594], ["Zr", 0.1179, 0.5767, 0.4429], ["Zr", 0.8161, 0.8815, 0.7557], ["O", 0.3715, 0.4218, 0.252], ["O", 0.7953, 0.2777, 0.7492], ["Ge", 0.736, 0.1217, 0.7121], ["Ge", 0.0638, 0.275, 0.4946], ["Ge", 0.418, 0.5902, 0.2701], ["O", 0.1951, 0.0861, 0.5348], ["Zr", 0.1579, 0.2087, 0.802], ["O", 0.2778, 0.2671, 0.7296], ["O", 0.9702, 0.3663, 0.2582], ["Ge", 0.554, 0.9223, 0.8167], ["O", 0.3155, 0.7323, 0.521], ["Ge", 0.3745, 0.5876, 0.8439], ["O", 0.2343, 0.3622, 0.522], ["H", 0.3404, 0.7218, 0.2216], ["H", 0.6548, 0.0257, 0.2186], ["H", 0.2728, 0.9752, 0.2606], ["H", 0.0134, 0.0459, 0.2463], ["H", 0.9163, 0.5744, 0.8593], ["H", 0.4957, 0.2792, 0.9075], ["H", 0.7138, 0.0573, 0.8752], ["H", 0.8343, 0.7241, 0.9224]]}, "definitions": "The barrier for holes is the channel's valence edge less the insulator's, and that for electrons is the insulator's conduction edge less the channel's. By our own rule, the glass's valence edge passes over one filled level for every 20 anions, which in oxides usually puts it 0.2 to 0.7 eV under the highest, and with nitrogen can put it further. Its conduction edge passes over up to as many empty levels that are spread over fewer than ten atoms.", "run_times": ["r²SCAN and HSE06 on the channel in our DFT code, 2 runs (3 to 12 atoms): 22 to 28 s each on 16 vCPUs (AMD EPYC, Intel Xeon).", "melt, quench and vibrations of the glass with PET-MAD, 6 runs (105 atoms): 1,312 to 3,438 s each on 4 vCPUs (AMD EPYC, Intel Xeon).", "r²SCAN relaxation of the glass in our DFT code, 6 runs (105 atoms): 125 to 722 s each on 16 vCPUs (AMD EPYC, Intel Xeon).", "levels of the glass in our DFT code, once with HSE06 and twice with dielectric-dependent PBE0, 6 runs (105 atoms): 249 to 643 s each on 16 vCPUs (AMD EPYC, Intel Xeon).", "melt and quench of the film with PET-MAD, 16 runs (132 atoms): 806 to 3,617 s each on 4 vCPUs (AMD EPYC, Intel Xeon).", "relaxation of the sheet on the film with PET-MAD and D3, 16 runs (168 atoms): 382 to 946 s each on 4 vCPUs (AMD EPYC, Intel Xeon).", "r²SCAN+rVV10 relaxation of the stack in our DFT code, 16 runs (168 atoms): 64 to 128 s each on 16 vCPUs (AMD EPYC, Intel Xeon)."]}